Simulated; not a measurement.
{"formula": "Sc4C3", "space_group": "I-43d", "property": "orbital make-up of the electronic states", "method": {"name": "r²SCAN, with Löwdin's projections of the states", "program": "our DFT code", "known_error": "In our tests on 61 crystals, our DFT code and VASP agreed within 0.05 eV on a centre and 1 point on a share nine times in ten, but another choice of orbitals often changes a share by 10 to 60% of itself, and typically moves a centre by 0.1 eV, or by 0.3 for an early metal's d and 0.7 for a metal's p."}, "notes": ["Our DFT code projects the states on free atoms' orbitals, made orthogonal by Löwdin's method, and our own script averages over energy, so counts and shares are approximate.", "A shell's centre is the mean energy of the middle 80% of its filled states, over all its element's atoms, and its marks are the means around their 10% and 90% points. Its count includes its share of the bonds, so a formally empty shell has one too.", "Energies are from the valence-band top, and states are counted down to −17 eV. A shell may have gaps between its marks, so its centre is a mean and needn't be a level. Weight in a distant band can pull a mark far out, and the centre too.", "The shares of the highest filled and the lowest empty state are means over any states that are degenerate with them. Those within 0.3 eV can differ, since a flatter band nearby can outweigh that state.", "The rest of the states lies in shells that aren't named, such as most elements' outer s, or in no orbital, as between the atoms. Most metals' empty p shells aren't projected on, so their neighbours' counts and shares take in part of that weight.", "The d shell of Sc is wide enough to take in part of the neighbours' states, so its weight in the filled states can be too high.", "The remaining notes are on the crystal's structure and ground state.", "In an intermetallic compound, boride, carbide or silicide of a transition metal, the gap in r²SCAN can be too wide as well as too narrow."], "values": {"filled_shells": {"Sc 3d": {"electrons_per_atom": 1.7, "centre_eV": null, "lower_mark_eV": null, "upper_mark_eV": -1.3}, "C 2p": {"electrons_per_atom": 3.5, "centre_eV": -2.23, "lower_mark_eV": -3.7, "upper_mark_eV": -1.3}}, "shares_within_0.3_eV_of_the_valence_band_top_percent": {"C 2p": 68, "Sc 3d": 30, "the rest": 3}, "shares_within_0.3_eV_of_the_conduction_band_bottom_percent": {"Sc 3d": 93, "C 2p": 4, "the rest": 4}, "shares_of_the_highest_filled_state_percent": {"C 2p": 77, "Sc 3d": 21, "the rest": 3}, "shares_of_the_lowest_empty_state_percent": {"Sc 3d": 96, "C 2p": 2, "the rest": 2}}, "structure": {"cell": {"a": 7.203}, "sites": [["Sc", "16c", 0.0491, 0.0491, 0.0491], ["C", "12a", 0.375, 0, 0.25]], "relaxed_in": "r²SCAN", "starting_structure": "a calculated one from the Materials Project"}, "ground_state": {"method": "r²SCAN", "program": "our DFT code", "energy_above_hull_meV_per_atom": 0, "magnetic_order": "none"}, "notes_on_the_results": {"notes": ["Part of Sc 3d lies far down, among the s bands, which pull its lower mark down to −8.1 eV, and can pull its centre too, which comes out at −2.66 eV, so neither is given as a value."]}, "run_times": {"this_property": ["Our DFT code, r²SCAN single point with density of states (14 atoms, 6×6×6 k-mesh, 11×11×11 k-mesh for the density of states): 11 s on 16 vCPUs (Intel Xeon)."]}}